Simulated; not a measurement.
{"formula": "BaHgPdF6", "space_group": "C2", "property": "relaxed structure and formation energy", "method": {"name": "r²SCAN", "program": "dft", "known_error": "On oxides and halides in our tests, it missed measured formation enthalpies by 0.07 eV per atom and volumes by 1% on average. Its competing phases and elements may have used any of our builds. Put on one zero, their energies agreed within 0.13 meV per atom in nine of ten, but about one magnetic run in fifty ended in another state."}, "notes": ["A learned potential took the relaxation's first steps, and DFT finished it. No distortion of lower symmetry was looked for, except any that an order of spins or orbitals brings, so the crystal may be unstable against one.", "The values with spin–orbit coupling rest on a further run, with no atom moved. All the others leave it out.", "The hull is built from a list of measured and predicted phases of these elements, in the same method. Most of those were relaxed by a learned potential and then loosely by DFT, which in a few left the potential's cell as it was.", "In our tests the cohesive energies of 22 transition metals missed by 0.4 eV per atom on average, and a compound carries its elements' errors in proportion.", "A label such as F1 counts that element's sites, in the structure's order.", "The formation energy is relative to bcc Ba, solid Hg, fcc Pd (ferromagnetic in r²SCAN, unlike the real metal; the moments lower that metal by about 10 meV per Pd atom) and F₂ molecules.", "Our list of phases has no other structure of this formula, so none was compared.", "In our tests on compounds of Rh, Ir, Pd, Pt or Au with oxygen or a halogen, the gap in r²SCAN was typically 30 to 50% narrower than HSE06's, which may itself be too wide."], "values": {"formation_energy_eV_per_atom": -2.389, "energy_above_hull_meV_per_atom": 29, "cohesive_energy_eV_per_atom": 3.71, "band_gap_eV": 2.19, "gap_is_direct": false, "least_direct_gap_eV": 2.36, "density_g_per_cm3": 6.07, "volume_Å3_per_atom": 16.97, "magnetic_order": "none", "formation_energy_with_spin_orbit_eV_per_atom": -2.388, "band_gap_with_spin_orbit_eV": 2.14, "least_direct_gap_with_spin_orbit_eV": 2.31, "dimensions_of_bonding": 3, "is_polar": true, "nearest_neighbours_Å": {"Pd–F": 1.94, "Hg–F": 2.08, "Ba–F": 2.65}, "neighbours": {"Ba": "8 F at 2.65 to 2.86 Å [2 more F at 3.34 Å]", "Hg": "4 F (2 at 2.08 and 2 at 2.46 Å, the nearest two 179° apart) and 2 Pd at 2.84 and 2.85 Å [HgF₄, flat, with angles of 74, 106, 178 and 179°]", "Pd": "4 F (2 at 1.94 and 2 at 1.95 Å) and 2 Hg at 2.84 and 2.85 Å [PdF₄ square]", "F1": "1 Hg at 2.08 Å and 2 Ba at 2.74 and 2.86 Å", "F2": "1 Pd at 1.95 Å, 1 Hg at 2.46 Å and 1 Ba at 2.69 Å", "F3": "1 Pd at 1.94 Å and 1 Ba at 2.65 Å"}, "lowest_mixture_of_other_formulas": [{"formula": "BaPdF4", "space_group": "I4/mcm", "share_of_atoms": 0.667, "formation_energy_eV_per_atom": -2.82, "structure_is_from": "the Materials Project"}, {"formula": "HgF2", "space_group": "Fm-3m", "share_of_atoms": 0.333, "formation_energy_eV_per_atom": -1.614, "structure_is_from": "the Materials Project"}], "energy_above_that_mixture_meV_per_atom": 29}, "structure": {"cell": {"a": 8.087, "b": 5.692, "c": 7.687, "beta": 120.31}, "sites": [["Ba", "2a", 0, 0, 0], ["Hg", "2b", 0, 0.2996, 0.5], ["Pd", "2b", 0, 0.8005, 0.5], ["F", "4c", 0.126, 0.2969, 0.8115], ["F", "4c", 0.1521, 0.8063, 0.368], ["F", "4c", 0.2263, 0.8004, 0.7675]], "relaxed_in": "r²SCAN", "before_relaxation": {"source": "a calculated one from the Alexandria database", "space_group": "P1", "cell": {"a": 4.99, "b": 5.097, "c": 7.253, "alpha": 103.32, "beta": 101.76, "gamma": 109.44}, "sites": [["Ba", "1a", 0, 0, 0], ["Hg", "1a", 0.2989, 0.7858, 0.497], ["Pd", "1a", 0.7997, 0.2921, 0.5006], ["F", "1a", 0.0357, 0.3314, 0.7661], ["F", "1a", 0.1631, 0.6022, 0.1837], ["F", "1a", 0.4222, 0.9666, 0.8108], ["F", "1a", 0.5649, 0.2515, 0.2333], ["F", "1a", 0.6669, 0.5883, 0.6357], ["F", "1a", 0.9471, 0.0089, 0.3663]]}}, "notes_on_the_results": {"notes": ["The crystal's relaxation began in space group P1 with 9 atoms in the primitive cell, and ended within 0.03 Å of the higher symmetry of space group C2.", "Through its 8 F, Ba shares edges with 2 Hg, and corners with 4 Ba, 2 Hg and 4 Pd. Through its 4 F, Hg shares edges with 2 Ba, and corners with 2 Ba and 2 Pd. Through its 4 F, Pd shares corners with 4 Ba and 2 Hg.", "No moments survive from a start with parallel spins.", "The band gap is indirect, from Γ to a point near k = (0, 0.38, 0.5). The least direct gap lies at the zone-boundary point k = (0, 0, 0.5). Here k is in the reciprocal axes of the conventional cell."]}, "run_times": {"relaxation_and_ground_state": ["The learned potential PET-MAD, first guess at the structure, which DFT may not use (9 atoms): 18 s on 4 vCPUs (Intel Xeon).", "r²SCAN single point, 2 runs (9 atoms): 14 s (48 k-points) and 16 s (75 k-points, spin-polarised) on 4 vCPUs (AMD EPYC).", "r²SCAN relaxation, 2 runs (9 atoms): 18 s (280 k-points, 2 steps) and 22 s (75 k-points, 9 steps) on 16 vCPUs (Intel Xeon).", "r²SCAN single point with band energies (9 atoms, 75 k-points, bands at 251 k-points): 10 s on 16 vCPUs (AMD EPYC).", "r²SCAN single point with band energies (9 atoms, 75 k-points, bands at 29 k-points): 10 s on 4 vCPUs (AMD EPYC).", "r²SCAN+SOC single point with band energies (9 atoms, 48 k-points, bands at 14 k-points): 14 s on 16 vCPUs (Intel Xeon).", "Together these used 21 vCPU-minutes."]}}